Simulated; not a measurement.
{"formula": "PaIr3", "space_group": "Pm-3m", "property": "Bader charges", "method": {"name": "r²SCAN, with Bader's analysis of the density", "program": "our DFT code", "known_error": "In our tests on over 100 crystals, our DFT code's and VASP's mean charges of an element differed by 0.01 e in the median, and by about 0.3 e at most, in perchlorates, where our DFT code's match a calculation with all the electrons."}, "notes": ["A Bader charge is not an oxidation state: in a salt it's usually smaller, and in an alloy it also counts how the atoms share the space.", "Our own script averages the atoms' charges, and gives any maximum of the density on a bond between two like atoms of a non-metal or metalloid to those atoms.", "Electrons between the atoms, as in an electride, count as an atom's unless the density has a maximum there.", "The values leave out spin–orbit coupling.", "The remaining notes are on the crystal's structure and ground state.", "Few compounds of Pa have been made, so a missing competing phase is likelier than usual.", "DFT can miss strong correlation in the 5f bands of protactinium, so the real states at the Fermi level may be quite different."], "values": {"mean_charges_e": {"Pa": 1.79, "Ir": -0.6}, "mean_basin_volumes_Å3": {"Pa": 15.9, "Ir": 17.1}}, "structure": {"cell": {"a": 4.063}, "sites": [["Pa", "1a", 0, 0, 0], ["Ir", "3c", 0, 0.5, 0.5]], "relaxed_in": "r²SCAN", "starting_structure": "a measured one from the Crystallography Open Database"}, "ground_state": {"method": "r²SCAN", "program": "our DFT code", "energy_above_hull_meV_per_atom": 0, "magnetic_order": "none"}, "run_times": {"this_property": ["Our DFT code, r²SCAN single point with Bader charges (4 atoms, 3,456 k-points): 19 s on 4 vCPUs (AMD EPYC)."]}}